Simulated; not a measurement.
{"formula": "Ge", "space_group": "P4_32_12", "property": "large polarons", "method": {"name": "r²SCAN, by Fröhlich's model and Feynman's solution of it, from the band masses, the Born charges and the vibrations at Γ", "program": "dft", "known_error": "In our tests on six simple semiconductors and halides, the electrons' coupling lay within 20% of the value that follows from measurements in five (listed by Devreese, arXiv:cond-mat/0004497) and was half of it in CuCl (whose measured phonon we took from memory), and holes, edges of d or f bands and compounds of Pb, Bi or Po weren't tested."}, "notes": ["Masses are in electron masses, at the polar phonons' energy from each band edge, and α is the Fröhlich coupling. The model leaves out short-range forces, which can trap a carrier whatever its α.", "Here k is in the reciprocal vectors of the cell that is given.", "The remaining notes are on the crystal's structure and ground state.", "The measured crystal that matches it was made under high pressure, and may be only metastable at normal pressure.", "A real form can lie above another if it is made at high pressure or temperature. DFT can also misrank two forms, as r²SCAN puts rutile above anatase, and hcp Co above bcc."], "caution": "Some of these results are doubtful; see the notes after them.", "structure": {"cell": {"a": 5.948, "c": 7.09}, "sites": [["Ge", "4a", 0.0846, 0.0846, 0], ["Ge", "8b", 0.1272, 0.6692, 0.9944]], "relaxed_in": "r²SCAN", "starting_structure": "a measured one from the Crystallography Open Database"}, "values": {"electron_frohlich_coupling": 0.007, "electron_polaron_binding_meV": 0.12, "electron_polaron_mass_m_e": 0.1, "hole_frohlich_coupling": 0.012, "hole_polaron_binding_meV": 0.22, "hole_polaron_mass_m_e": 0.22, "mean_longitudinal_polar_phonon_meV": 18}, "ground_state": {"method": "r²SCAN", "program": "dft", "energy_above_hull_meV_per_atom": 177, "magnetic_order": "none"}, "notes_on_the_results": {"notes": ["ε∞ is 26.26 and ε₀ is 26.7, and 1/ε∞ − 1/ε₀, as a mean over directions, is 0.000702. The longitudinal polar modes that screen most lie between 17 and 30 meV.", "Electrons, at a point near k = (0.35, 0.35, 0.01): the conductivity mass is 0.10, and α uses ⟨√m⟩² = 0.10. Summed over the polar modes, α is 0.01, and with a mean phonon of 18 meV the length √(ħ/2mω) is 45.0 Å. The polaron is bound by 0.12 meV, and its mass is 0.10.", "Holes, at a point near k = (0.33, 0.33, 0.07): the conductivity mass is 0.22, and α uses ⟨√m⟩² = 0.35. Summed over the polar modes, α is 0.01, and with a mean phonon of 18 meV the length √(ħ/2mω) is 24.8 Å. The polaron is bound by 0.22 meV, and its mass is 0.22. With the band's anisotropy, the coupling is taken to add to the polaron's mass as α = 0.02 would in a round band. By direction and band, the masses run from about 0.077 to 1.3 or more, so one mass stands for them only roughly.", "With so narrow a calculated gap, ε∞ and a light band's mass can be far off, and the polarons' values with them.", "The remaining notes are on the crystal's structure and ground state.", "Another structure of this formula, a measured one (COD 9011999) in space group Fd-3m, lies 176 meV per atom below the crystal.", "At its size, the gap in r²SCAN is typically 20 to 40% too narrow, by our tests, and can be under half the real one."]}, "run_times": {"this_property": ["r²SCAN DFPT Γ-point phonons, permittivity and Born charges with their ground state (12 atoms, 150 k-points, further k-points of its own for the field's response): 1.9 min on 16 vCPUs (AMD EPYC).", "r²SCAN single point with band energies, 2 runs (12 atoms, 96 k-points, bands at 190 k-points): 20 to 23 s each on 16 vCPUs (AMD EPYC).", "r²SCAN single point with band energies, 5 runs (12 atoms, 96 k-points): from 9 s to 14 s (both of those: bands at 1 k-point) on 4 vCPUs (Intel Xeon), summing to 57 s.", "Together these used 46 vCPU-minutes."]}}